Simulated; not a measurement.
{"formula": "Au4Zn4Sn", "space_group": "I4/m", "property": "optical response and colour of a metal", "method": {"name": "r²SCAN", "program": "dft", "known_error": "In our tests on 21 metals, its reflectance near 633 nm missed the measured one by 4 percentage points in the median, but by 19 to 28 in copper, TiN and AuAl₂, and in an earlier test by 38 in VN."}, "notes": ["The spectrum is that of independent particles, without local fields or spin–orbit coupling. The free electrons' damping isn't calculated, but taken as 0.1 eV. The transitions between bands are smeared by 0.1 eV, and their lifetimes, which would smooth peaks and dips, are left out.", "A reflectance is a flat surface's at normal incidence, and the colour is that of its mirror reflection in daylight. They and ε are means over polarisations. The film is free-standing and has that mean ε, and the sunlight is AM1.5G. The sphere is far smaller than the wavelength, and a value for a range is a mean over photon energy.", "r²SCAN puts the filled d bands of Au too high, so any transitions from them begin too low, in a true metal by some tenths of an eV.", "The lowest plasmon is taken as the first energy at which ε₁ rises through zero with an ε₂ under 2, or under 5 if that zero is sharp. The strongest peak of energy loss can lie far higher. Over 8 eV ε₁ often grazes zero, so the plasmon can be many eV wide, and another zero could have counted. Its energy hasn't been tested against measurement."], "structure": {"cell": {"a": 8.241, "c": 4.645}, "sites": [["Au", "8h", 0.2715, 0.3822, 0], ["Zn", "8h", 0.0681, 0.64, 0], ["Sn", "2a", 0, 0, 0]], "relaxed_in": "r²SCAN", "starting_structure": "a calculated one from the Alexandria database"}, "values": {"unscreened_plasma_energy_of_free_electrons_eV": 7.2, "least_unscreened_plasma_energy_over_polarisations_eV": 7.13, "polarisation_of_plasmon_and_onset": "none, as they are those of the mean ε", "lowest_plasmon_eV": 11.17, "interband_onset_eV": null, "reflectance_percent": {"450 nm": 79, "550 nm": 82, "633 nm": 82, "650 nm": 82}, "permittivity_at_633_nm": {"ε1": -29, "ε2": 21}, "interband_ε2": {"0.5 eV": 113, "0.75 eV": 83, "1 eV": 66, "1.25 eV": 48, "1.5 eV": 34, "2 eV": 19, "3 eV": 6.8, "5 eV": 4.1}, "plasmonic_quality_−ε1/ε2_at_633_nm": 1.4, "colour_CIELAB": {"L*": 92, "a*": 0, "b*": 2, "C*": 2}, "sunlight_absorbed_by_an_opaque_piece_percent": 18, "daylight_through_a_10_nm_film_percent": 18, "width_of_hyperbolic_range_eV": 0.0, "absorption_of_a_small_sphere_in_water_um2_per_um3": {"400 to 700 nm": 9.2, "700 to 1350 nm": 1.9}, "mean_interband_ε2_from_800_to_2500_nm": 66}, "ground_state": {"method": "r²SCAN", "program": "dft", "energy_above_hull_meV_per_atom": 124, "magnetic_order": "none"}, "notes_on_the_results": {"notes": ["The free electrons' plasma energy is 7.20 eV (7.1 across c and 7.4 along c). With the transitions between bands, the lowest plasmon lies at 11.17 eV, where the mean ε₁ rises through zero and ε₂, with the free electrons' part, is 1.5.", "The mean ε₂ of the transitions between bands is already over 1 at 0.3 eV, the lowest energy that is looked at, so no onset is given. A clear window, in which it stays under 1 just above the plasmon, is looked for only where the plasmon lies under 5 eV.", "At 633 nm, depending on the polarisation, it reflects 83% across c and 80% along c, a contrast of 3 points.", "The absorption of a small sphere of it in water has no strong, clear peak between 0.5 and 5 eV, but rises to 126 μm² per μm³ by 5 eV. The sphere's plasmon needs ε₁ near −3.5 and a small ε₂."]}, "run_times": {"this_property": ["r²SCAN single point with independent-particle optics (9 atoms, 384 k-points, 96-point k-mesh for the optics, 118 bands, k·p interpolation between the k-points): 62 s on 4 vCPUs (Intel Xeon)."]}}